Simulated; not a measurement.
{"formula": "Sr2GdMoO6", "space_group": "P2_1/c", "property": "a calculation that gave no result", "of": {"calculation": "the phonons' Boltzmann equation", "settings": {"functional": "r2SCAN+U", "temperature": 300, "grain": 100}}, "method": {"name": "the phonons' Boltzmann equation, for the crystal as relaxed in r²SCAN+U (U = 2.7 eV on Mo)", "program": "dft"}, "notes": ["Those differ slightly, which adds to the error of any difference between the runs, and can by itself fail a check.", "The remaining notes are on the crystal's structure and ground state.", "The gap in r²SCAN+U may be too narrow, but a U on Mo or W can also open a gap in a crystal that is really a metal.", "r²SCAN+U can choose the wrong magnetic order, or give one to a crystal that really has none."], "structure": {"cell": {"a": 5.849, "b": 5.948, "c": 10.002, "beta": 125.39}, "sites": [["Sr", "4e", 0.2657, 0.0386, 0.7504], ["Gd", "2a", 0, 0, 0], ["Mo", "2d", 0.5, 0, 0.5], ["O", "4e", 0.1866, 0.023, 0.2744], ["O", "4e", 0.2761, 0.7022, 0.0453], ["O", "4e", 0.3518, 0.2299, 0.0508]], "relaxed_in": "r²SCAN+U (U = 2.7 eV on Mo)", "starting_structure": "a calculated one from the Materials Project"}, "ground_state": {"method": "r²SCAN+U", "program": "dft", "energy_above_hull_meV_per_atom": 10, "magnetic_order": "antiferromagnetic"}, "notes_on_the_results": {"notes": ["The conductivity isn't settled, since in 3 of the 18 pairs of displaced supercells the electrons settled with other magnetic moments than the crystal's at rest."]}, "run_times": {"this_calculation": ["Drawing of randomly displaced supercells: 3 s on 4 vCPUs (Intel Xeon).", "r²SCAN+U single point, 25 runs (spin-polarised): from 75 s (120 atoms, 4 k-points) to 11 min (200 atoms, 4 k-points) on 16 vCPUs, summing to 2.1 h.", "r²SCAN+U single point, 7 runs (spin-polarised): from 6 s (120 atoms, 4 k-points) to 33 s (200 atoms, 12 k-points) on one H100 GPU, summing to 1.7 min.", "r²SCAN+U single point (200 atoms, 12 k-points, spin-polarised): 14 min on 32 vCPUs (AMD EPYC).", "r²SCAN+U single point (120 atoms, 4 k-points, spin-polarised): 13 min on 4 vCPUs (Intel Xeon Platinum 8259CL).", "r²SCAN+U single point, with its SCF unconverged, 4 runs (200 atoms, 4 k-points, spin-polarised): 29 to 77 min each on 32 vCPUs (AMD EPYC), summing to 3.1 h.", "r²SCAN+U single point, with its SCF unconverged (160 atoms, 4 k-points, spin-polarised): 46 min on 16 vCPUs (AMD EPYC).", "r²SCAN+U single point, with its SCF unconverged (160 atoms, 4 k-points, spin-polarised): 1.7 min on one H100 GPU.", "r²SCAN+U single point, 5 runs (4 k-points, spin-polarised): from 26 min (200 atoms) to 5.4 h (160 atoms) on 32 vCPUs, summing to 11 h.", "r²SCAN+U single point, out of memory, 2 runs (200 atoms, 4 k-points, spin-polarised): 16 to 28 s each on 32 vCPUs (AMD EPYC).", "Together these used 498 vCPU-hours and 3.4 min of an H100."]}}